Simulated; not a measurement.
{"formula": "Ba4GaNb3O12", "space_group": "Im-3m", "property": "orbital make-up of the electronic states", "method": {"name": "r²SCAN, with Löwdin's projections of the states", "program": "our DFT code", "known_error": "In our tests on 61 crystals, our DFT code and VASP agreed within 0.05 eV on a centre and 1 point on a share nine times in ten, but another choice of orbitals often changes a share by 10 to 60% of itself, and typically moves a centre by 0.1 eV, or by 0.3 for an early metal's d and 0.7 for a metal's p."}, "notes": ["Our DFT code projects the states on free atoms' orbitals, made orthogonal by Löwdin's method, and our own script averages over energy, so counts and shares are approximate.", "A shell's centre is the mean energy of the middle 80% of its filled states, over all its element's atoms, and its marks are the means around their 10% and 90% points. Its count includes its share of the bonds, so a formally empty shell has one too.", "What a shell has below the lowest energy that is counted, as in the 2s bands of N, O and F, is left out, so its count can be short.", "Energies are from the Fermi level, and states are counted down to −12 eV, or −17 for Ba 5p and Ga 4s. A shell may have gaps between its marks, so its centre is a mean and needn't be a level. Weight in a distant band can pull a mark far out, and the centre too.", "Densities of states are of both spins, and are converged to about 5%, except beside narrow peaks and in dips. Those at the Fermi level are averaged over about 0.1 eV, so beside a steep edge they take in its tail.", "The rest of the states lies in shells that aren't named, such as most elements' outer s, or in no orbital, as between the atoms. Most metals' empty p shells aren't projected on, so their neighbours' counts and shares take in part of that weight.", "The empty d shell of Ba is projected on for the shares, and not for the counts.", "The d shell of Ba is wide enough to take in part of the neighbours' states, so its weight at the Fermi level can be too high.", "These states are calculated without spin–orbit coupling, which would split Ba 5p.", "The remaining notes are on the crystal's structure and ground state.", "Without a U, r²SCAN can turn an insulating oxide or halide with moments into a metal.", "r²SCAN can give a metal moments that are too large, or that the real one lacks, and can choose the wrong order."], "caution": "The crystal's structure or ground state is in some doubt; see the notes after the results.", "structure": {"cell": {"a": 8.148}, "sites": [["Ba", "8c", 0.25, 0.25, 0.25], ["Ga", "2a", 0, 0, 0], ["Nb", "6b", 0, 0.5, 0.5], ["O", "12d", 0.25, 0, 0.5], ["O", "12e", 0.2509, 0, 0]], "relaxed_in": "r²SCAN", "starting_structure": "a calculated one from the Alexandria database"}, "values": {"filled_shells": {"Ba 5p": {"electrons_per_atom": 5.9, "centre_eV": -13.5, "lower_mark_eV": -13.8, "upper_mark_eV": -11.8}, "Ga 4s": {"electrons_per_atom": 0.5, "centre_eV": -8.84, "lower_mark_eV": -9.1, "upper_mark_eV": -7.6}, "Ga 4p": {"electrons_per_atom": 0.7, "centre_eV": -6.57, "lower_mark_eV": -7.3, "upper_mark_eV": -4.7}, "Nb 4d": {"electrons_per_atom": 2.8, "centre_eV": -5.6, "lower_mark_eV": -7.8, "upper_mark_eV": -0.3}, "O 2p": {"electrons_per_atom": 5.0, "centre_eV": -5.19, "lower_mark_eV": -7.3, "upper_mark_eV": -3.7}}, "states_at_the_fermi_level_per_eV_per_atom": 0.24, "mean_states_per_eV_per_atom_in_ranges_from_the_fermi_level": {"−1.5 to 0 eV": 0.066, "−0.3 to 0 eV": 0.2, "0 to 0.3 eV": 0.21, "0 to 1.5 eV": 0.33}, "shares_at_the_fermi_level_percent": {"Nb 4d": 75, "O 2p": 20, "Ba 5d": 3, "the rest": 2}, "states_at_the_fermi_level_per_eV_per_atom_of_its_element": {"Ba 5d": 0.036, "Ga 4s": 0.003, "Ga 4p": 0.007, "Nb 4d": 1.19, "O 2p": 0.08}}, "ground_state": {"method": "r²SCAN", "program": "our DFT code", "energy_above_hull_meV_per_atom": 52, "magnetic_order": "ferromagnetic"}, "notes_on_the_results": {"notes": ["Within 1.5 eV of the Fermi level the density of states, per eV and atom and averaged over about 0.1 eV, is highest (0.66) at the upper end of that range. Unaveraged, it is under 0.002, as in a gap or a very light band, from about −3.32 to −0.72 eV.", "The remaining notes are on the crystal's structure and ground state.", "The Nb ions lie on a symmetry axis and, by a rough count from the net moment, may have their d level partly filled, and no run started from a Jahn–Teller distortion that alternates from ion to ion. So r²SCAN could have missed a gap that needs such a distortion, or an order of the orbitals or charges.", "The ground state's Fermi level lies about 0.7 eV above a gap of about 2.6 eV, with 2 electrons between them for every 20 atoms."]}, "run_times": {"this_property": ["Our DFT code, r²SCAN single point with density of states, 2 runs (20 atoms, 6×6×6 k-mesh, 12×12×12 k-mesh for the density of states, spin-polarised): 44 to 45 s each on 16 vCPUs (AMD EPYC).", "Of these, the runs added for the analysis of the shells (methods run: r²SCAN) used 12 vCPU-minutes.", "Of these, the runs added for the analysis of the Fermi level (methods run: r²SCAN) used 12 vCPU-minutes.", "A calculation may also rest on runs that weren't added for it."]}}